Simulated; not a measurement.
{"material": "P6/mmm LaCu₂(10-11) on P6/mmm TaB₂(10-11)", "family": "joints between two conductors", "design": {"substrate": "TaB2", "film": "LaCu2", "fit": 1}, "method": "One abrupt interface between two stoichiometric slabs in vacuum, at 0 K, with the film strained to the substrate. Indices are on the axes of each space group's standard setting. Each crystal was relaxed beforehand in r²SCAN+rVV10 in VASP. The learned potential PET-MAD ranked its faces and endings, and with D3 chose the arrangement, and but for magnetic metals and some other magnets set the film's thinning and inner displacements and each slab's far face, which DFT holds as they are. r²SCAN+rVV10 in our DFT code (PAW, 480 eV, dipole correction) relaxed up to 6 Å on each side of the interface, and the same atoms of each slab alone, for up to three pairs of endings. The values are those of the pair with the highest work of separation less the cost of its two cuts, which is the potential's less what the bare slabs gain in DFT.", "check_against_measurements": {"summary": "The works were compared with published values for 30 pairs. The 6 pairs of solid elements, whose values rest on estimated surface energies, were 0.27 J/m² off (root mean square), but the 24 of a metal on a carbide, nitride or boride, mostly measured as liquid drops and then raised by 28% (the median by which the solid metals' calculated surface energies exceed their liquids' measured surface tensions), were 1.3 J/m² too high on average, and their differences hardly beat predicting none (1.15 against 1.26 J/m²). The work functions of 41 faces, nearly all of elements, were 0.31 eV off, and 0.11 eV too low on average. Works between other compounds, and the distance, are unchecked. About a fifth of the library was added after this comparison: most of its magnets, ordered alloys and semimetals, every crystal of over 24 atoms, and those with Pr, Nd or a noble gas.", "properties": {"work of separation": {"bar": "missed, with an error in a change of 1.18 J/m², against a bar of 0.45 and 1.44 for predicting no change", "least_change_taken_as_resolved": "1.45 J/m²"}, "contact potential": {"bar": "missed, with an error in a change of 0.41 eV, against a bar of 0.30 and 0.82 for predicting no change", "least_change_taken_as_resolved": "0.45 eV"}}}, "warnings": ["Nothing tests how far the two crystals would react in time, or whether this interface could be grown. Other faces, endings or oxygen contents can give very different values."], "caution": "Some of these results are doubtful; see the notes after them.", "substrate": {"formula": "TaB2", "space_group": "P6/mmm", "lattice_lengths_A": [3.082, 3.082, 3.31], "face": "(10-11)", "cells_in_the_ending": 1, "outer_planes_before_relaxing": "B, Ta at 0.3 Å, B at 0.7 Å, B at 2.1 Å", "on_the_relaxed_bare_face": "each element's outermost atom lies at a depth of 0.0 Å for B and 0.4 Å for Ta", "bare_work_function_eV": 4.49}, "film": {"formula": "LaCu2", "space_group": "P6/mmm", "lattice_lengths_A": [4.283, 4.283, 3.848], "face": "(10-11)", "cells_in_the_ending": 1, "outer_planes_before_relaxing": "Cu, La at 0.4 Å, Cu at 0.9 Å, Cu at 2.7 Å", "on_the_relaxed_bare_face": "each element's outermost atom lies at a depth of 0.0 Å for Cu and 0.3 Å for La", "note": "The lattice lengths are the unstrained crystal's, and the bare levels the strained film's.", "bare_work_function_eV": 3.22}, "fit": "4 cells of LaCu₂(10-11) on 7 of TaB₂(10-11), with [1-210] along [10-1-2], in 91.7 Å² and 186 atoms; the film is strained by +0.9% and −0.7% in the plane and +0.1% along its normal", "values": {"work_of_separation_J_per_m2": 2.6, "shortest_distance_across_A": 2.06, "contact_potential_eV": -1.27}, "standard_errors": {}, "definitions": {"work_of_separation_J_per_m2": "The energy to part the interface into two relaxed slabs, with the film still strained.", "shortest_distance_across_A": "The shortest distance between an atom of the substrate and one of the film.", "contact_potential_eV": "The film's work function less the substrate's, on the bare faces that join."}, "search": ["the learned potential PET-MAD, with D3's dispersion, relaxed 32 placings, and has a work of separation of 2.96 J/m² for this one", "TaB₂ ends, before relaxing and in one cell of its face, in B, Ta at 0.3 Å, B at 0.7 Å, B at 2.1 Å", "LaCu₂ ends, before relaxing and in one cell of its face, in Cu, La at 0.4 Å, Cu at 0.9 Å, Cu at 2.7 Å"], "other_endings": [], "bonding": "shortest distance across 2.06 Å (Cu–B, the film's atom first); contacts within 1.17 times their covalent radii and 0.7 Å of both atoms' shortest: Cu–B 16.4 per nm² at 2.06–2.41 Å, La–B 5.5 per nm² at 2.69–3.25 Å, Cu–Ta 7.6 per nm² at 2.69–3.04 Å, La–Ta 5.5 per nm² at 3.01–3.47 Å", "structure": {"cell_A": [[0.0, 8.505, 0.0], [-10.787, -4.252, 0.0], [0.0, 0.0, 38.4]], "symbols": "B Ta B B Ta B B Ta B B Ta B B Ta B B Ta B B Ta B B Ta B B Ta B B Ta B B Ta B B Ta B B Ta B B Ta B B Ta B B Ta B B Ta B B Ta B B Ta B B Ta B B Ta B B Ta B B Ta B B Ta B B Ta B B Ta B B Ta B B Ta B B Ta B B Ta B B Ta B B Ta B B Ta B B Ta B B Ta B B Ta B B Ta B B Ta B B Ta B B Ta B B Ta B B Ta B Cu La Cu Cu La Cu Cu La Cu Cu La Cu Cu La Cu Cu La Cu Cu La Cu Cu La Cu Cu La Cu Cu La Cu Cu La Cu Cu La Cu Cu La Cu Cu La Cu Cu La Cu Cu La Cu Cu La Cu Cu La Cu Cu La Cu Cu La Cu", "substrate_atoms": 126, "positions_from_the_learned_potential_A": [[-9.24, 1.84, 7.32], [-7.7, 0.06, 7.73], [-7.7, 2.49, 7.6], [-7.7, 3.59, 9.36], [-9.24, 1.77, 9.72], [-9.25, 4.18, 10.04], [-7.7, 1.07, 11.43], [-7.7, 3.48, 11.78], [-9.25, 1.63, 12.12], [-9.25, 2.75, 13.51], [-7.7, 0.9, 13.84], [-7.7, 3.3, 14.2], [-9.25, 0.19, 15.56], [-9.25, 2.59, 15.93], [-7.69, 0.78, 16.24], [-7.7, 1.91, 17.68], [-9.25, 0.1, 17.84], [-9.24, 2.49, 18.36], [-6.16, 1.84, 7.32], [-4.62, 0.06, 7.73], [-4.62, 2.49, 7.6], [-4.62, 3.59, 9.36], [-6.16, 1.77, 9.72], [-6.16, 4.18, 10.04], [-4.62, 1.07, 11.43], [-4.62, 3.48, 11.78], [-6.16, 1.63, 12.12], [-6.16, 2.75, 13.51], [-4.62, 0.9, 13.85], [-4.62, 3.3, 14.21], [-6.16, 0.18, 15.58], [-6.15, 2.59, 15.94], [-4.63, 0.76, 16.28], [-4.62, 1.86, 17.78], [-6.21, 0.04, 17.94], [-6.15, 2.46, 18.41], [-7.7, -2.41, 7.32], [-6.16, 4.31, 7.73], [-6.16, -1.76, 7.6], [-6.16, -0.67, 9.36], [-7.7, -2.48, 9.72], [-7.7, -0.07, 10.04], [-6.16, 5.32, 11.43], [-6.16, -0.77, 11.78], [-7.7, -2.62, 12.12], [-7.7, -1.5, 13.51], [-6.16, 5.15, 13.85], [-6.16, -0.95, 14.2], [-7.71, 4.44, 15.58], [-7.71, -1.66, 15.91], [-6.16, 5.01, 16.26], [-6.18, -2.35, 17.64], [-7.68, 4.3, 17.91], [-7.74, -1.76, 18.32], [-3.08, 1.84, 7.32], [-1.54, 0.06, 7.73], [-1.54, 2.49, 7.6], [-1.54, 3.59, 9.36], [-3.08, 1.77, 9.72], [-3.08, 4.18, 10.04], [-1.54, 1.07, 11.43], [-1.54, 3.48, 11.78], [-3.08, 1.63, 12.12], [-3.08, 2.75, 13.51], [-1.54, 0.9, 13.84], [-1.54, 3.3, 14.21], [-3.09, 0.18, 15.58], [-3.08, 2.58, 15.94], [-1.54, 0.76, 16.25], [-1.53, 1.89, 17.68], [-3.07, 0.05, 17.91], [-3.06, 2.43, 18.36], [-4.62, 6.09, 7.32], [-3.08, 4.31, 7.73], [-3.08, 6.74, 7.6], [-3.08, -0.67, 9.36], [-4.62, 6.02, 9.72], [-4.62, -0.07, 10.04], [-3.08, 5.32, 11.43], [-3.08, -0.77, 11.78], [-4.62, 5.88, 12.12], [-4.62, -1.5, 13.51], [-3.08, 5.15, 13.86], [-3.08, -0.95, 14.2], [-4.62, 4.43, 15.6], [-4.62, -1.67, 15.93], [-3.08, 5.0, 16.31], [-3.09, 6.13, 17.79], [-4.64, 4.3, 17.97], [-4.66, -1.77, 18.32], [-10.79, -2.41, 7.32], [-9.24, 4.31, 7.73], [-9.24, -1.76, 7.6], [-9.24, -0.67, 9.36], [-10.79, -2.48, 9.72], [-10.79, -0.07, 10.04], [-9.25, -3.18, 11.43], [-9.25, -0.77, 11.78], [-10.79, -2.62, 12.12], [-0.0, 2.75, 13.51], [-9.25, -3.35, 13.84], [-9.25, -0.95, 14.19], [-10.78, -4.06, 15.57], [-0.0, 2.59, 15.92], [-9.24, -3.48, 16.27], [-9.25, -2.38, 17.84], [-0.0, 0.06, 17.89], [-10.77, -1.77, 18.32], [-1.54, 6.09, 7.32], [-10.79, 0.06, 7.73], [-10.79, 2.49, 7.6], [-10.79, 3.59, 9.36], [-1.54, 6.02, 9.72], [-1.54, -0.07, 10.04], [-10.79, 1.07, 11.43], [-10.79, 3.48, 11.78], [-1.54, 5.88, 12.12], [-1.54, 7.0, 13.51], [-0.01, 5.15, 13.84], [-0.0, 7.56, 14.2], [-1.55, 4.43, 15.6], [-1.55, 6.85, 15.94], [-0.02, 5.03, 16.26], [-0.0, 6.16, 17.7], [-1.51, 4.3, 17.98], [-1.55, 6.71, 18.39], [-0.93, 1.73, 31.08], [-9.52, -0.4, 30.92], [-1.88, 3.85, 30.45], [-3.8, 3.86, 28.83], [-1.52, 1.73, 28.22], [-10.07, -0.39, 27.9], [-1.02, 3.86, 26.1], [-9.54, -2.52, 25.65], [-1.89, 1.73, 25.2], [-3.8, 1.75, 23.55], [-1.51, 3.85, 22.91], [-10.14, -2.5, 22.93], [-1.27, 1.88, 19.85], [-9.22, 4.24, 20.75], [-2.96, 3.62, 20.15], [-6.32, -0.4, 31.08], [-4.12, 1.73, 30.92], [-7.28, 1.73, 30.45], [-9.2, 1.73, 28.83], [-6.91, -0.4, 28.22], [-4.68, 1.73, 27.9], [-6.41, 1.73, 26.1], [-4.15, -0.39, 25.65], [-7.28, -0.39, 25.2], [-9.15, -0.33, 23.53], [-6.98, 1.79, 23.01], [-4.86, -0.45, 22.82], [-6.59, -0.36, 20.86], [-3.43, 6.21, 20.64], [-7.72, 1.68, 19.79], [-0.93, 5.98, 31.08], [-9.52, 3.85, 30.92], [-1.88, -0.4, 30.45], [-3.8, -0.39, 28.83], [-1.52, 5.98, 28.22], [-10.07, 3.86, 27.9], [-1.02, -0.39, 26.1], [-9.54, 1.73, 25.65], [-1.89, 5.98, 25.2], [-3.74, 5.94, 23.57], [-1.5, -0.33, 23.06], [-10.06, 1.73, 22.28], [-0.0, 5.98, 19.84], [-9.43, -0.86, 20.66], [-1.43, -0.47, 20.07], [-6.32, 3.85, 31.08], [-4.12, 5.98, 30.92], [-7.28, -2.52, 30.45], [-9.2, -2.52, 28.83], [-6.91, 3.85, 28.22], [-4.68, 5.99, 27.9], [-6.41, -2.52, 26.1], [-4.15, 3.86, 25.65], [-7.28, 3.86, 25.2], [-9.23, 3.79, 23.6], [-6.73, 5.83, 22.99], [-4.5, 3.84, 22.3], [-6.16, 3.73, 20.29], [-4.45, 1.39, 20.57], [-6.36, -2.44, 19.71]], "relaxed_positions_A": [[-9.24, 1.84, 7.32], [-7.7, 0.06, 7.73], [-7.7, 2.49, 7.6], [-7.7, 3.59, 9.36], [-9.24, 1.77, 9.72], [-9.25, 4.18, 10.04], [-7.7, 1.07, 11.43], [-7.7, 3.48, 11.78], [-9.25, 1.63, 12.12], [-9.25, 2.75, 13.51], [-7.7, 0.9, 13.85], [-7.71, 3.31, 14.21], [-9.25, 0.22, 15.58], [-9.25, 2.62, 15.92], [-7.69, 0.79, 16.27], [-7.7, 1.92, 17.71], [-9.25, 0.1, 17.86], [-9.24, 2.51, 18.39], [-6.16, 1.84, 7.32], [-4.62, 0.06, 7.73], [-4.62, 2.49, 7.6], [-4.62, 3.59, 9.36], [-6.16, 1.77, 9.72], [-6.16, 4.18, 10.04], [-4.62, 1.07, 11.43], [-4.62, 3.48, 11.78], [-6.16, 1.63, 12.12], [-6.16, 2.75, 13.51], [-4.62, 0.91, 13.85], [-4.63, 3.31, 14.22], [-6.16, 0.21, 15.6], [-6.16, 2.6, 15.93], [-4.63, 0.78, 16.3], [-4.63, 1.89, 17.81], [-6.2, 0.06, 17.96], [-6.15, 2.48, 18.44], [-7.7, -2.41, 7.32], [-6.16, 4.31, 7.73], [-6.16, -1.76, 7.6], [-6.16, -0.67, 9.36], [-7.7, -2.48, 9.72], [-7.7, -0.07, 10.04], [-6.16, 5.32, 11.43], [-6.16, -0.77, 11.78], [-7.7, -2.62, 12.12], [-7.7, -1.5, 13.51], [-6.16, 5.15, 13.85], [-6.17, -0.94, 14.21], [-7.71, 4.46, 15.59], [-7.71, -1.64, 15.91], [-6.17, 5.02, 16.29], [-6.18, -2.33, 17.67], [-7.7, 4.33, 17.92], [-7.74, -1.73, 18.33], [-3.08, 1.84, 7.32], [-1.54, 0.06, 7.73], [-1.54, 2.49, 7.6], [-1.54, 3.59, 9.36], [-3.08, 1.77, 9.72], [-3.08, 4.18, 10.04], [-1.54, 1.07, 11.43], [-1.54, 3.48, 11.78], [-3.08, 1.63, 12.12], [-3.08, 2.75, 13.51], [-1.54, 0.91, 13.85], [-1.55, 3.31, 14.22], [-3.08, 0.2, 15.6], [-3.08, 2.61, 15.94], [-1.54, 0.78, 16.27], [-1.54, 1.91, 17.7], [-3.07, 0.06, 17.91], [-3.06, 2.45, 18.37], [-4.62, 6.09, 7.32], [-3.08, 4.31, 7.73], [-3.08, 6.74, 7.6], [-3.08, -0.67, 9.36], [-4.62, 6.02, 9.72], [-4.62, -0.07, 10.04], [-3.08, 5.32, 11.43], [-3.08, -0.77, 11.78], [-4.62, 5.88, 12.12], [-4.62, -1.5, 13.51], [-3.08, 5.16, 13.85], [-3.08, -0.94, 14.21], [-4.62, 4.45, 15.62], [-4.62, -1.65, 15.92], [-3.08, 5.03, 16.32], [-3.1, 6.15, 17.81], [-4.64, 4.32, 17.97], [-4.66, -1.75, 18.32], [-10.79, -2.41, 7.32], [-9.24, 4.31, 7.73], [-9.24, -1.76, 7.6], [-9.24, -0.67, 9.36], [-10.79, -2.48, 9.72], [-10.79, -0.07, 10.04], [-9.25, -3.18, 11.43], [-9.25, -0.77, 11.78], [-10.79, -2.62, 12.12], [0.0, 2.75, 13.51], [-9.24, -3.34, 13.84], [-9.25, -0.94, 14.2], [-10.78, -4.04, 15.59], [-0.0, 2.61, 15.91], [-9.24, -3.47, 16.28], [-9.25, -2.34, 17.82], [0.0, 0.08, 17.91], [-10.78, -1.74, 18.33], [-1.54, 6.09, 7.32], [-10.79, 0.06, 7.73], [-10.79, 2.49, 7.6], [-10.79, 3.59, 9.36], [-1.54, 6.02, 9.72], [-1.54, -0.07, 10.04], [-10.79, 1.07, 11.43], [-10.79, 3.48, 11.78], [-1.54, 5.88, 12.12], [-1.54, 7.0, 13.51], [0.0, 5.15, 13.85], [-0.01, 7.56, 14.21], [-1.55, 4.46, 15.61], [-1.54, 6.86, 15.94], [-0.01, 5.04, 16.28], [-0.01, 6.18, 17.72], [-1.52, 4.32, 17.98], [-1.56, 6.73, 18.41], [-1.0, 1.73, 31.22], [-9.59, -0.4, 31.06], [-1.95, 3.86, 30.59], [-3.87, 3.86, 28.98], [-1.59, 1.73, 28.36], [-10.14, -0.39, 28.04], [-1.09, 3.86, 26.24], [-9.61, -2.52, 25.79], [-1.96, 1.73, 25.34], [-3.82, 1.76, 23.66], [-1.54, 3.86, 23.0], [-10.13, -2.49, 23.0], [-1.27, 1.89, 19.88], [-9.21, 4.14, 20.86], [-2.95, 3.65, 20.16], [-6.39, -0.4, 31.22], [-4.19, 1.73, 31.06], [-7.34, 1.73, 30.59], [-9.27, 1.73, 28.98], [-6.98, -0.4, 28.36], [-4.75, 1.73, 28.04], [-6.48, 1.73, 26.24], [-4.22, -0.39, 25.79], [-7.35, -0.39, 25.34], [-9.17, -0.33, 23.63], [-6.98, 1.79, 23.12], [-4.85, -0.41, 22.93], [-6.55, -0.37, 20.95], [-3.57, 6.25, 20.72], [-7.69, 1.67, 19.82], [-1.0, 5.98, 31.22], [-9.59, 3.86, 31.06], [-1.95, -0.4, 30.59], [-3.87, -0.39, 28.98], [-1.59, 5.98, 28.36], [-10.14, 3.86, 28.04], [-1.09, -0.39, 26.24], [-9.61, 1.73, 25.79], [-1.96, 5.99, 25.34], [-3.75, 5.95, 23.67], [-1.5, -0.3, 23.14], [-10.07, 1.71, 22.4], [0.0, 6.02, 19.87], [-9.43, -0.86, 20.7], [-1.46, -0.46, 20.11], [-6.39, 3.86, 31.22], [-4.19, 5.98, 31.06], [-7.34, -2.52, 30.59], [-9.27, -2.52, 28.98], [-6.98, 3.85, 28.36], [-4.75, 5.99, 28.04], [-6.48, -2.52, 26.24], [-4.22, 3.86, 25.79], [-7.35, 3.86, 25.34], [-9.24, 3.8, 23.71], [-6.76, 5.87, 23.11], [-4.54, 3.84, 22.36], [-6.12, 3.75, 20.31], [-4.44, 1.4, 20.63], [-6.43, -2.44, 19.75]], "largest_force_eV_per_A": 0.033}, "notes_on_the_results": {"warnings": ["The joined cell has rearranged, moving an atom of Cu in LaCu₂ by 1.4 Å, and another search could end elsewhere."]}, "run_times": ["structure search with the learned potential PET-MAD and D3 (186 atoms): 184 s on 16 vCPUs (Intel Xeon).", "r²SCAN+rVV10 relaxation of a slab in our DFT code, 3 runs (60 to 186 atoms): 97 to 402 s each on 16 vCPUs (Intel Xeon).", "r²SCAN+rVV10 single point of a slab in our DFT code, 3 runs (60 to 186 atoms): 78 to 634 s each on 16 vCPUs (AMD EPYC, Intel Xeon)."]}